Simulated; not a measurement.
{"formula": "SmCd", "space_group": "Pm-3m", "property": "surface energy and work function", "of": {"face": "(1 0 0)", "terminations": ["Sm, with Cd at 1.90 Å beneath it as cut", "Cd, with Sm at 1.90 Å beneath it as cut"]}, "method": {"name": "r²SCAN on a slab", "program": "our DFT code", "known_error": "In our r²SCAN tests on four faces of Fe and Ni, work functions were 0.25 to 1.0 eV too low, and Fe's mean surface energy matched measurement; other magnets' are untested."}, "notes": ["The slab was started in the crystal's magnetic order, and no other was tried at the face.", "The surface stress is rough: in our test on one face of a metal, it went from 0.8 to 1.9 N/m with the mesh and the thickness.", "The cut breaks 27.8 Sm–Cd (3.28 Å) and 7.0 Sm–Sm (3.79 Å) bonds per nm², for the two new faces together.", "The slab's two sides differ, so its energy and stress are their means, and any pair of numbers is in the order of the terminations.", "The slab is bare and stoichiometric. A learned potential (PET-OMat) chose its cut and starting positions, from which r²SCAN relaxed it, with its middle held. A reconstruction may have been missed, and no other thickness was tried.", "The remaining notes are on the crystal's structure and ground state.", "Sm is calculated as trivalent, with its 4f electrons held in the core, so their moment and levels are left out. Its PAW file is pslibrary's, regenerated with an added f projector that was set by agreement with VASP."], "caution": "The crystal's structure or ground state is in some doubt; see the notes after the results.", "structure": {"cell": {"a": 3.792}, "sites": [["Sm", "1a", 0, 0, 0], ["Cd", "1b", 0.5, 0.5, 0.5]], "relaxed_in": "r²SCAN", "starting_structure": "a measured one from the Crystallography Open Database", "slab": {"atoms": 8, "thickness_A": 15.2, "surface_cell": {"a": 3.79, "b": 3.79, "gamma": 90.0}}}, "values": {"mean_surface_energy_J_per_m2": 1.11, "work_function_eV": [3.05, 3.97], "mean_tensile_surface_stress_averaged_over_directions_N_per_m": 1.1, "outer_atoms_move_out_from_slab_middle_A": [{"Sm": -0.13}, {"Cd": 0.01}]}, "ground_state": {"method": "r²SCAN", "program": "our DFT code", "energy_above_hull_meV_per_atom": 0, "magnetic_order_without_4f_moments": "ferromagnetic"}, "notes_on_the_results": {"notes": ["The remaining notes are on the crystal's structure and ground state.", "DFT often gives a metal weak moments, outside its 4f shells, that the real one lacks, so this one's may not be real. In the real crystal, ordered 4f spins can induce such weak moments, and set their order."]}, "run_times": {"this_property": ["The learned potential PET-OMat, first guess at the structure, which DFT may not use (2 atoms): 11 s on 4 vCPUs (AMD EPYC).", "The learned potential PET-OMat, screening and relaxations of candidate slabs, 3 runs (at most 96 atoms): from 23 s (1 face) to 35 s (8 faces) on 16 vCPUs (AMD EPYC), summing to 84 s.", "Our DFT code, r²SCAN relaxation in a fixed cell, 4 runs (spin-polarised, cell with vacuum): from 31 s (8 atoms, 100 k-points, 4 steps) to 3.2 min (28 atoms, 28 k-points, 5 steps) on 16 vCPUs (AMD EPYC), summing to 4.8 min.", "Our DFT code, r²SCAN single point, 3 runs (spin-polarised, cell with vacuum): from 63 s (14 atoms, 121 k-points) to 4.0 min (28 atoms, 66 k-points) on 16 vCPUs (AMD EPYC), summing to 6.2 min.", "Our DFT code, r²SCAN single point, 5 runs (spin-polarised): from 31 s (2 atoms, 4,050 k-points) to 3.0 min (4 atoms, 1,980 k-points) on 4 vCPUs (AMD EPYC), summing to 8.8 min.", "Together these used 3.9 vCPU-hours.", "These runs were for 4 cuts of its faces together."]}}